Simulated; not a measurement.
{"formula": "KPdPaTe3", "space_group": "Cmcm", "property": "band gap", "method": {"name": "HSE06, without phonons or spin–orbit coupling, but for the values that name the coupling", "program": "dft", "known_error": "In our three tests on gaps that end in an empty f level, HSE06 without spin–orbit coupling lay 0 to 1.1 eV above the measured optical gap."}, "notes": ["HSE06's band edges were sought on its k-mesh, at points where the ground state's bands lie at or near their edges, and where its own levels pointed to a narrower gap. So a place that symmetry doesn't fix is usually taken from those bands, and is only rough.", "The change that spin–orbit coupling makes to the gap is from HSE06 made self-consistent with it.", "Coordinates of k are in the reciprocal axes of the conventional cell.", "The remaining notes are on the crystal's structure and ground state.", "Few compounds of Pa have been made, so a missing competing phase is likelier than usual.", "The ground state's two gaps alone don't show whether spin–orbit coupling has inverted the bands."], "values": {"band_gap_eV": 1.04, "gap_type": "indirect", "valence_top_at": "zone-boundary point k = (0, 1, 0)", "conduction_bottom_at": "near k = (0.4, 1, 0)", "least_direct_gap_eV": 1.22, "least_direct_gap_at": "Γ", "band_gap_with_spin_orbit_eV": 0.91, "least_direct_gap_with_spin_orbit_eV": 1.09}, "structure": {"cell": {"a": 4.3, "b": 15.458, "c": 11.052}, "sites": [["K", "4c", 0, 0.2476, 0.25], ["Pd", "4c", 0, 0.5305, 0.25], ["Pa", "4a", 0, 0, 0], ["Te", "4c", 0, 0.9255, 0.25], ["Te", "8f", 0, 0.3663, 0.5541]], "relaxed_in": "r²SCAN+rVV10", "starting_structure": "a calculated one from the Alexandria database"}, "ground_state": {"method": "r²SCAN+rVV10", "program": "dft", "energy_above_hull_meV_per_atom": 0, "band_gap_eV": 0.45, "band_gap_with_spin_orbit_eV": 0.29, "magnetic_order": "none"}, "run_times": {"this_property": ["HSE06 single point with band energies, 2 runs (12 atoms, bands at 3 k-points): 1.7 min (12 k-points) and 6.3 min (60 k-points) on 16 vCPUs (Intel Xeon).", "HSE06 single point (12 atoms, 48 k-points): 4.3 min on 16 vCPUs (Intel Xeon).", "HSE06+SOC single point with band energies (12 atoms, 48 k-points, bands at 1 k-point): 71 min on 16 vCPUs (Intel Xeon).", "Together these used 22 vCPU-hours."]}}